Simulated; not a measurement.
{"series": "Core levels after a step on α-cristobalite SiO₂(101) with 4.9 single silanols per nm²: first MEt₃ binds at O–H and loses Et as C₂H₆; and in this step the grafted group's Et gives a hydrogen to the central atom and leaves", "what_changes": "the central atom M", "about": "These values are gathered from the members' own records, and the series may have further members that aren't given here. A pair of members is compared in the methods that have both. The methods disagree on it if two put it in opposite orders, each by more than any stated margin, and it's otherwise too close to tell if one is within that margin. Signs are counted likewise. A percentage is null where the mean size is within the margin. Agreement between methods doesn't show that they're right.", "quantities": [{"quantity": "C 1s binding energy from the clean face's vacuum level, in eV", "methods_and_checks": ["Plane-wave PAW DFT in VASP 6.6.1, as the difference of total energies with and without a core hole, corrected on a surface for the hole's periodic images. Each functional takes the same structure, which r²SCAN+rVV10 in our DFT code relaxed, mostly from a learned potential's proposal. Each element's binding energies are tied to one measured line, so the functionals' agreement on their size shows little, and it's their changes between members that test them. The runs have a frozen core, and on our test molecules r²SCAN's 2p shifts of Al, Si, P and S were on average 6 to 7% larger than all-electron PySCF's, by up to 0.6 eV, and some metals' were off by as large a share or more. A small shift whose initial- and final-state parts nearly cancel can be off by a larger one. A member with unlike atoms of an element gives the sort that its note names. Unless the quantity names an element, that atom can be of another element from one member to the next, as the one that binds comes first. Outside metals each face has its own zero, its vacuum level, so a change of binding energy between faces includes that of their potentials, and spectra wouldn't show it as it stands. Members can differ in their site and coverage, and their own records have the known errors."], "members": [{"member": "Al", "note": "1s of C in C2H6Al, bonded to 2 H, C and Al; its sort is unchecked against measurements", "r²SCAN": 288.86, "HSE06": 288.91, "PBEsol": 288.99}, {"member": "Ga", "note": "1s of C in C2H6Ga, bonded to 2 H, C and Ga; its sort is unchecked against measurements", "r²SCAN": 289.53, "HSE06": 289.56, "PBEsol": 289.64}], "agreement": {"margin": 0.1, "all methods": {"on_each_member's_sign": {"agree": 2, "disagree": 0}, "on_each_pair's_order": {"agree": 1, "disagree": 0}}, "HSE06 against r²SCAN": {"on_each_member's_sign": {"agree": 2, "disagree": 0}, "on_each_pair's_order": {"agree": 1, "disagree": 0}, "mean_difference": 0.04, "mean_absolute_difference_as_percent_of_the_mean_size": 0.0, "mean_absolute_difference_in_changes_between_members_as_percent_of_their_mean_size": 3.0}, "PBEsol against r²SCAN": {"on_each_member's_sign": {"agree": 2, "disagree": 0}, "on_each_pair's_order": {"agree": 1, "disagree": 0}, "mean_difference": 0.12, "mean_absolute_difference_as_percent_of_the_mean_size": 0.0, "mean_absolute_difference_in_changes_between_members_as_percent_of_their_mean_size": 3.0}}}, {"quantity": "shift from the substrate's own line, of a surface atom that the species has changed, in eV", "methods_and_checks": ["Plane-wave PAW DFT in VASP 6.6.1, as the difference of total energies with and without a core hole, corrected on a surface for the hole's periodic images. Each functional takes the same structure, which r²SCAN+rVV10 in our DFT code relaxed, mostly from a learned potential's proposal. Each element's binding energies are tied to one measured line, so the functionals' agreement on their size shows little, and it's their changes between members that test them. The runs have a frozen core, and on our test molecules r²SCAN's 2p shifts of Al, Si, P and S were on average 6 to 7% larger than all-electron PySCF's, by up to 0.6 eV, and some metals' were off by as large a share or more. A small shift whose initial- and final-state parts nearly cancel can be off by a larger one. A member with unlike atoms of an element gives the sort that its note names. Unless the quantity names an element, that atom can be of another element from one member to the next, as the one that binds comes first. Outside metals each face has its own zero, its vacuum level, so a change of binding energy between faces includes that of their potentials, and spectra wouldn't show it as it stands. Members can differ in their site and coverage, and their own records have the known errors."], "members": [{"member": "Al", "note": "1s of surface O bonded to Si, and to Al of the species; its sort is unchecked against measurements", "r²SCAN": -1.32, "HSE06": -1.36, "PBEsol": -1.27}, {"member": "Ga", "note": "1s of surface O bonded to Si, and to Ga of the species; its sort is unchecked against measurements", "r²SCAN": -1.58, "HSE06": -1.61, "PBEsol": -1.5}], "agreement": {"margin": 0.1, "all methods": {"on_each_member's_sign": {"agree": 2, "disagree": 0}, "on_each_pair's_order": {"agree": 1, "disagree": 0}}, "HSE06 against r²SCAN": {"on_each_member's_sign": {"agree": 2, "disagree": 0}, "on_each_pair's_order": {"agree": 1, "disagree": 0}, "mean_difference": -0.035, "mean_absolute_difference_as_percent_of_the_mean_size": 2.4, "mean_absolute_difference_in_changes_between_members_as_percent_of_their_mean_size": 3.8}, "PBEsol against r²SCAN": {"on_each_member's_sign": {"agree": 2, "disagree": 0}, "on_each_pair's_order": {"agree": 1, "disagree": 0}, "mean_difference": 0.065, "mean_absolute_difference_as_percent_of_the_mean_size": 4.5, "mean_absolute_difference_in_changes_between_members_as_percent_of_their_mean_size": 11.5}}}]}